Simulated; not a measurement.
{"formula": "BiInGeO5", "space_group": "C2/c", "property": "dielectric response", "method": {"name": "r²SCAN perturbation theory, at 0 K", "program": "dft", "known_error": "In our tests of r²SCAN on salts of Pb or Bi, without spin–orbit coupling, no electronic permittivity under 10 was compared with a measurement."}, "notes": ["The indices and the reflectance, at normal incidence, hold well below the gap and above the vibrations, and the polarisability is by Clausius and Mossotti's relation. A single permittivity is a mean over directions, and the single index and the reflectance follow from the mean electronic permittivity. The principal indices are listed lowest first, and the birefringence is their spread.", "Tensors have x along a and y in the plane of a and b, and a Born tensor is that of the atom at its site's listed position, with a row for each direction of the field. An element's sites are numbered in the structure's order.", "The listed frequencies are harmonic, at Γ and transverse, with each degenerate set given once, and a negative one is imaginary. Stability away from Γ wasn't calculated.", "The remaining notes are on the crystal's structure and ground state.", "With spin–orbit coupling a gap in r²SCAN is usually too narrow, so it needn't be nearer the real one than the gap without."], "values": {"static_permittivity": null, "electronic_permittivity": 4.62, "ionic_permittivity": null, "refractive_index": 2.15, "principal_refractive_indices": [2.122, 2.157, 2.171], "birefringence": 0.049, "reflectance_below_the_gap": 0.133, "electronic_polarisability_Å3_per_formula_unit": 14.1, "static_permittivity_tensor": null, "electronic_permittivity_tensor": [[4.51, 0, 0.02], [0, 4.71, 0], [0.02, 0, 4.65]], "born_charges_e": [{"site": "Bi", "mean": 4.65, "tensor": [[4.38, 0, 0.73], [0, 5.09, 0], [0.71, 0, 4.49]]}, {"site": "In", "mean": 3.5, "tensor": [[3.66, -0.15, 0.13], [-0.26, 3.71, 0.6], [0.26, 0.33, 3.13]]}, {"site": "Ge", "mean": 3.36, "tensor": [[3.38, 0, -0.59], [0, 3.43, 0], [-0.55, 0, 3.28]]}, {"site": "O1", "mean": -2.23, "tensor": [[-1.46, 0, 0.27], [0, -3.25, 0], [0.25, 0, -2.0]]}, {"site": "O2", "mean": -2.45, "tensor": [[-2.79, 0.61, 0.01], [0.43, -2.11, -0.18], [-0.06, -0.02, -2.45]]}, {"site": "O3", "mean": -2.19, "tensor": [[-2.19, -0.32, -0.28], [-0.29, -2.38, -0.01], [-0.27, 0, -2.01]]}], "infrared_active_frequencies_cm-1": [-77, 51, 53, 137, 144, 148, 173, 177, 195, 217, 229, 238, 275, 314, 358, 368, 390, 404, 585, 632, 681, 705, 750, 779], "permittivity_that_each_adds": null, "other_optical_frequencies_cm-1": [-82, -34, 84, 104, 117, 145, 191, 214, 270, 272, 289, 359, 384, 397, 405, 569, 608, 676, 690, 776, 776], "highest_polar_longitudinal_frequency_cm-1": 793}, "structure": {"cell": {"a": 6.829, "b": 9.522, "c": 7.223, "beta": 112.88}, "sites": [["Bi", "4e", 0, 0.3184, 0.25], ["In", "4a", 0, 0, 0], ["Ge", "4e", 0, 0.6741, 0.25], ["O", "4e", 0, 0.0971, 0.25], ["O", "8f", 0.1184, 0.2183, 0.6192], ["O", "8f", 0.177, 0.4317, 0.9387]], "relaxed_in": "r²SCAN", "starting_structure": "a calculated one from the Alexandria database"}, "ground_state": {"method": "r²SCAN", "program": "dft", "energy_above_hull_meV_per_atom": 50, "magnetic_order": "none"}, "notes_on_the_results": {"notes": ["The static permittivity is too unsure to count as a result. A vibration at Γ is imaginary, at 82i cm⁻¹, so in r²SCAN the crystal would distort, unless zero-point motion or heat holds it. The ions' response holds only at a minimum. Moving the atoms along the vibration at 82i cm⁻¹ would lower the space group to P-1. From the electrons and the real vibrations alone, the static permittivity would be 50.1 along b, and from 12.0 to 34.7 in the plane of a and c, with a mean of 32.3. That leaves out a polar vibration that came out imaginary or at zero, so a real crystal's value may be far higher for a field along that vibration's dipole.", "The lowest optical vibration's kinetic energy is 68% O and 30% Bi, and the highest one's 96% O.", "By site, the lowest vibration's kinetic energy is 48% O2, 30% Bi and 20% O3.", "The structure's symmetry forbids piezoelectricity.", "The remaining notes are on the crystal's structure and ground state.", "Without spin–orbit coupling, a wide gap in r²SCAN of an oxide of Bi is typically within about 10% of the measured edge of absorption."]}, "run_times": {"this_property": ["r²SCAN DFPT Γ-point phonons, permittivity and Born charges with their ground state (16 atoms, 45 k-points, further k-points of its own for the field's response): 41 s on 16 vCPUs (Intel Xeon)."]}}